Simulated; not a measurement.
{"formula": "Na2BO2(OH)", "space_group": "Pnma", "property": "Seebeck coefficient against doping and temperature", "of": {"carriers": "electrons"}, "method": {"name": "Boltzmann equation at a constant relaxation time, on r²SCAN's bands with spin–orbit coupling", "program": "The DFT code and BoltzTraP2 26.3.1", "known_error": "In our only tests with gaps over 1 eV in r²SCAN, on three oxides and TiCoSb, whose gaps reach 2.2 eV, it fell short of all 14 measured coefficients, typically by a third. Our checks add no k-points between the lines that a note describes, so a value can occasionally be off by several times what they show, above all where many bands cross near an edge, as in a supercell."}, "notes": ["Each mass is that of one parabolic band with as many electrons and the same conductivity or Seebeck coefficient.", "The values without an axis are for grains of all orientations side by side.", "While one sign of carrier conducts, the coefficient depends on how the relaxation time changes with energy, and not on its length. The second set of values has scattering in proportion to the density of states, which in doped crystals missed measurements by more, nearly always falling short, and sometimes had the wrong sign.", "The highest power factor is sought among the dopings of 10¹⁷ to 10²¹ per cm³ that give the coefficient the carriers' own sign, and leave the Fermi level within 0.5 eV of the gap.", "Doping only moves the Fermi level in the static crystal's bands, which is crude at 10²¹ per cm³. Phonon drag and polarons are left out, and whether the crystal can be so doped or so heated isn't calculated.", "The remaining notes are on the crystal's structure and ground state.", "The gap in r²SCAN is typically 20 to 30% too narrow, by our tests."], "structure": {"cell": {"a": 8.583, "b": 3.459, "c": 9.826}, "sites": [["Na", "4c", 0.0704, 0.25, 0.1038], ["Na", "4c", 0.1732, 0.25, 0.4457], ["H", "4c", 0.4018, 0.25, 0.7713], ["B", "4c", 0.1366, 0.25, 0.7403], ["O", "4c", 0.1286, 0.25, 0.8782], ["O", "4c", 0.2698, 0.25, 0.6664], ["O", "4c", 0.4943, 0.25, 0.8373]], "relaxed_in": "r²SCAN", "starting_structure": "a measured one from the Crystallography Open Database"}, "values": {"net_doping_per_cm3": [1e+18, 1e+19, 1e+20, 1e+21], "seebeck_coefficient_microvolt_per_K": {"300 K": [-410, -219, -71, null], "600 K": [-500, -304, -129, null], "900 K": [-554, -357, -172, null]}, "seebeck_coefficient_with_scattering_by_density_of_states_microvolt_per_K": {"300 K": [-366, -178, -47, null], "600 K": [-454, -259, -93, null], "900 K": [-506, -309, -130, null]}, "seebeck_coefficient_by_axis_microvolt_per_K": {"a": {"300 K": [-410, -218, -71, null], "600 K": [-499, -304, -128, null], "900 K": [-553, -356, -171, null]}, "b": {"300 K": [-411, -219, -72, null], "600 K": [-501, -306, -130, null], "900 K": [-556, -358, -174, null]}, "c": {"300 K": [null, null, -71, null], "600 K": [-499, -303, -128, null], "900 K": [-552, -355, -170, null]}}, "conductivity_over_relaxation_time_1e18_per_ohm_m_s": {"300 K": [0.054, 0.54, 5.2, null], "600 K": [0.053, 0.53, 5.2, null], "900 K": [0.052, 0.52, 5.1, null]}, "conductivity_over_relaxation_time_by_axis_1e18_per_ohm_m_s": {"a": {"300 K": [0.049, 0.49, 4.7, null], "600 K": [0.048, 0.47, 4.6, null], "900 K": [0.046, 0.46, 4.5, null]}, "b": {"300 K": [0.067, 0.67, 6.6, null], "600 K": [0.067, 0.66, 6.5, null], "900 K": [0.066, 0.66, 6.5, null]}, "c": {"300 K": [null, null, 4.4, null], "600 K": [0.045, 0.45, 4.3, null], "900 K": [0.044, 0.44, 4.3, null]}}, "fermi_level_above_the_conduction_band_bottom_eV": {"300 K": [-0.06, 0.01, 0.14, null], "600 K": [-0.17, -0.04, 0.13, null], "900 K": [-0.3, -0.12, 0.1, null]}, "conductivity_mass_in_electron_masses": {"300 K": [0.52, 0.52, 0.54, null], "600 K": [0.53, 0.53, 0.55, null], "900 K": [0.54, 0.54, 0.55, null]}, "seebeck_mass_in_electron_masses": {"300 K": [0.52, 0.52, 0.53, null], "600 K": [0.53, 0.53, 0.53, null], "900 K": [0.53, 0.53, 0.54, null]}, "highest_power_factor_over_relaxation_time_1e10_W_per_m_K2_s": {"300 K": 3.1, "600 K": 8.6, "900 K": 16}, "doping_at_that_power_factor_per_cm3": {"300 K": 3e+19, "600 K": 1e+20, "900 K": 2e+20}, "seebeck_coefficient_at_that_power_factor_microvolt_per_K": {"300 K": -130, "600 K": -131, "900 K": -130}, "gap_of_these_bands_eV": 4.6}, "ground_state": {"method": "r²SCAN", "program": "dft", "energy_above_hull_meV_per_atom": 0, "magnetic_order": "none"}, "notes_on_the_results": {"notes": ["The bands have a gap of 4.60 eV, against a gap of 4.60 eV without spin–orbit coupling.", "Within 0.3 eV of their bottom, the conduction bands have minima at Γ (one valley).", "The sums count the calculated bands' states within 1.2 eV of the band edges, with BoltzTraP2's limit on the Fermi function's argument (fd._FD_XMAX) set to 60. For the second set, our script finds the mean squared velocity at each energy in bins of 0.005 meV, on up to eight randomly shifted k-meshes.", "BoltzTraP2 interpolated the bands from 435 k-points that symmetry leaves distinct, and misses further points near the edges by about 1 meV. The crystal's lattice planes lie up to 9.8 Å apart, so each k-point near a band edge was put on a line of 12 across the zone, at right angles to those planes. As a check, the sums were repeated with lines of half as many, and with a Fourier series that is smoother from one line to the next, each time with other random shifts. That changes the given tables of Seebeck coefficients and conductivities by 4% or less, with a coefficient's size taken as at least 86 μV/K and at most 500. Any that it changes by over 5%, or doesn't give, is null, as is an axis's coefficient wherever its conductivity is. So is any mass or power factor that rests on one, or itself changes by over 10%, or whose best doping isn't settled.", "A Seebeck coefficient is also null where the Fermi level would lie over 0.5 eV beyond the gap, which wasn't calculated."]}, "run_times": {"this_property": ["r²SCAN+SOC single point with band energies, 3 runs (28 atoms, 32 k-points): from 17 s (bands at 36 k-points) to 36 s (bands at 137 k-points) on 16 vCPUs (AMD EPYC), summing to 74 s.", "r²SCAN+SOC single point with band energies, 2 runs (28 atoms, 32 k-points): 92 s (bands at 133 k-points) and 1.9 min (bands at 134 k-points) on 16 vCPUs (Intel Xeon).", "BoltzTraP2, band interpolation and Boltzmann transport, 3 runs (28 atoms, 16 bands): from 22 s to 23 s (both of those: 435 irreducible k-points) on 4 vCPUs (AMD EPYC), summing to 67 s.", "BoltzTraP2, band interpolation and search for valleys (28 atoms, 16 bands, 174 irreducible k-points): 2 s on 4 vCPUs (Intel Xeon).", "Together these used 79 vCPU-minutes."]}}